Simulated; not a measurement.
{"formula": "SrIn4", "space_group": "I4/mmm", "property": "Seebeck coefficient against doping and temperature", "of": {"carriers": "holes"}, "method": {"name": "Boltzmann equation at a constant relaxation time, on r²SCAN's bands with spin–orbit coupling", "program": "The DFT code and BoltzTraP2 26.3.1", "known_error": "In our tests on six undoped semimetals at 300 K, it had the wrong sign in four, and missed the measured coefficients by 9 to 177 μV/K. In later tests with the DFT code on ScAs and WSi₂, whose bands overlap by over 1 eV, it had the right signs, and missed their small coefficients by up to 7 μV/K. Our only test on a doped crystal whose bands overlap by over 0.1 eV in r²SCAN was Cu₃SbSe₄, which is really a semiconductor, and there it missed measured coefficients by up to 340 μV/K."}, "notes": ["Each mass is that of one parabolic band with as many holes and the same conductivity or Seebeck coefficient. Those are of the holes alone, and count the undoped crystal's own among them.", "The values without an axis are for grains of all orientations side by side.", "While one sign of carrier conducts, the coefficient depends on how the relaxation time changes with energy, and not on its length. The second set of values has scattering in proportion to the density of states, which in doped crystals missed measurements by more, nearly always falling short, and sometimes had the wrong sign. Among undoped semimetals it had the measured sign in CoSi, NbP, NbAs, TaAs and ScAs, but on r²SCAN's bands not in Fe₂VAl.", "Doping only moves the Fermi level in the static crystal's bands, which is crude at 10²¹ per cm³. Phonon drag and polarons are left out, and whether the crystal can be so doped or so heated isn't calculated."], "caution": "Some of these results are doubtful; see the notes after them.", "values": {"seebeck_coefficient_microvolt_per_K": null}, "structure": {"cell": {"a": 4.905, "c": 12.128}, "sites": [["Sr", "2a", 0, 0, 0], ["In", "4d", 0, 0.5, 0.25], ["In", "4e", 0, 0, 0.3856]], "relaxed_in": "r²SCAN", "starting_structure": "a calculated one from the Materials Project"}, "ground_state": {"method": "r²SCAN", "program": "dft", "energy_above_hull_meV_per_atom": 0, "magnetic_order": "none"}, "notes_on_the_results": {"notes": ["The interpolation misses further points by about 26 meV and puts a band edge 42 meV beyond every calculated level, which is more than our check allows. So the figures are only a guide, and aren't counted as this crystal's values.", "The undoped crystal's own electrons and holes change the coefficient by 10 μV/K or more up to 10²¹ per cm³ at 300 K, up to 10²¹ at 600 K and up to 10²¹ at 900 K, and the second set's often at heavier doping and lower temperature too. Those values hang on the overlap, and on giving electrons and holes the same relaxation time. r²SCAN can close a real gap.", "The bands have an overlap of 1.17 eV, against an overlap of 1.01 eV without spin–orbit coupling. A narrow gap or an overlap can change much with the method, and these results with it.", "Within 0.3 eV of their top, the valence bands have maxima at a point near k = (0.07, 0.07, 0.88) (8 valleys) and at a point near k = (0, 0, 0.5) (2 valleys, 0.14 eV lower). Here k is in the reciprocal axes of the conventional cell. Valleys with a barrier of under 15 meV between them count as one.", "BoltzTraP2 interpolated the bands from 700 k-points that symmetry leaves distinct, and misses further points in and around the overlap by about 26 meV.", "If the real crystal has a gap, even HSE06 may leave it too narrow or closed, since the structure was relaxed without one, which can move the bonds that set it.", "The undoped values hang on the overlap, and the coefficient above all on the assumption that electrons and holes have the same relaxation time. At 900 K the two sets disagree even in its sign, so the bands alone don't settle it.", "The highest power factor is sought among the dopings of 10¹⁷ to 10²¹ per cm³ that give the coefficient the carriers' own sign, and leave the Fermi level within 0.5 eV of the overlap. At 900 K it is still rising at one of those limits. At 300, 600 and 900 K its coefficient is under 100 μV/K in size, so the carriers' own conduction of heat would leave a poor thermoelectric."]}, "run_times": {"this_property": ["r²SCAN+SOC single point with band energies, 4 runs (5 atoms, 400 k-points): from 10 s (bands at 30 k-points) to 45 s (bands at 184 k-points) on 16 vCPUs, summing to 1.7 min.", "BoltzTraP2, band interpolation and Boltzmann transport (5 atoms, 7 bands, 700 irreducible k-points): 24 s on 4 vCPUs (Intel Xeon).", "BoltzTraP2, band interpolation and search for valleys (5 atoms, 7 bands, 700 irreducible k-points): 22 s on 4 vCPUs (Intel Xeon).", "Together these used 31 vCPU-minutes."]}}